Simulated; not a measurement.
{"fragment": "SiBr3N(CH3)2", "formula": "SiC2H6NBr3", "face": "tetragonal WSi₂(112)", "about": "Part of a network of reactions for the thermal atomic layer deposition of WSi2 on itself. The slab was cut from the crystal at rev-vdW-DF2's lattice (a = 3.226, c = 7.858 Å), and is 8.4 Å thick, with its lowest 57% of atoms held and Si outermost. In rev-vdW-DF2 it had the lowest surface energy of 19 endings of 9 low-index faces that aren't polar, each in its smallest cell, at chemical potentials midway between those of the film's equilibria with its two neighbouring solids. In rev-vdW-DF2's tests of this slab with Cl, CO and an adatom, a finer k-mesh than the energies' moved an energy of adsorption by up to 0.005 eV (0.3%), a wider cell (where the site was the same) by 0.04 eV (2.4%), and more held layers by 0.09 eV (5.5%), where the percentages are of those energies' mean size. Its outer atoms shift off their symmetric places, in patterns that lie within 0.02 eV a cell of one another. The film is taken to be this form of the crystal, though it may grow in another, or be amorphous.", "method": "Plane-wave PAW DFT. rev-vdW-DF2 made the structures and vibrations, from starts that learned potentials proposed, and r²SCAN+rVV10, optB88-vdW and RPBE are single points on those structures. optB88-vdW is close kin to rev-vdW-DF2, so their agreement shows little, and RPBE has no dispersion, so it binds large fragments too weakly. A star marks what is adsorbed. Each fragment is alone in its cell on a clean face, where a film that grows is crowded and rough. Energies are electronic, with no zero-point energy unless they say so. The slab is W24Si60, with its lowest 48 atoms held, in a cell of 1.24 nm² by 27.5 Å, with a dipole correction. Its k-mesh is 2×2 shifted for structures and 3×3 for energies, which are extrapolated from a Gaussian smearing of 0.2 eV. Each energy had a search for lower electronic states. rev-vdW-DF2's also tested for a magnet, and the other methods have spin only where it found one. Free molecules and solids were relaxed in rev-vdW-DF2 too, in cells and meshes of their own, and each method has one cutoff for them and the slab. Atoms count as bonded within 1.22 times the sum of their covalent radii plus 0.1 Å, and hollows of different stacking aren't told apart. Wavenumbers are with the slab held still, so by the reduced mass the stretch of a bond to one of its atoms is too low, by up to about half where that atom is much the lighter.", "search": "The learned potential PET-MAD relaxed 112 starts, which were made by bringing the free molecule down onto the face, so a form that lies behind a barrier isn't among them. It then tried 96 changes to the lowest. Another learned potential relaxed 144 more starts. DFT relaxed 5 of the proposed structures.", "known_errors": ["Against 9 binding energies of H, O and small molecules on Ru, Rh and Ir, derived from measurements, the mean absolute error was 0.33 eV (29% of the mean size) in rev-vdW-DF2, 0.49 (43%) in r²SCAN+rVV10, 0.33 (29%) in optB88-vdW and 0.29 (25%) in RPBE. In rev-vdW-DF2, all of them were too strong. RPBE's error is mostly that of NH₃ and two alkanes, which it binds too weakly or not at all. In rev-vdW-DF2, 7 differences between them of over 0.2 eV (0.61 on average) were 25% off, and 100% had the right sign. So rev-vdW-DF2 missed our pass mark (0.2 eV and 25%, with differences under 50% off and 85% right in sign). Trends between faces are barely tested. No measured case had a halogen, a precursor or a large ligand, or was on Mo or a compound.", "A random 75 early fragments were searched again, about three times as hard and from another seed. In rev-vdW-DF2 that found a state over 0.1 eV lower (3% of a mean formation energy) in 6 of them, by at most 0.8 eV. The larger ones among them had had about 50 to 65 starts on PET-MAD, where later ones have 112."], "adsorption_energy_eV": {"reaction": "SiBr3N(CH3)2(g) → SiBr3N(CH3)2*", "rev-vdW-DF2": -1.04, "r²SCAN+rVV10": -1.13, "optB88-vdW": -1.13, "RPBE": 0.41, "range": "1.54 eV, 166% of their mean size (0.09 eV without RPBE)", "signs": "differ, but only by RPBE's"}, "formation_energy_eV": {"reaction": "2 CH4(g) + NH3(g) + SiH4(g) + 3 HBr(g) → SiBr3N(CH3)2* + 6 H2(g)", "rev-vdW-DF2": -1.99, "r²SCAN+rVV10": -1.98, "optB88-vdW": -2.2, "RPBE": 0.33, "range": "2.53 eV, 156% of their mean size (0.22 eV without RPBE)", "signs": "differ, but only by RPBE's"}, "desorption": {"about": "Whole, by detailed balance with an ideal gas, assuming that every collision sticks with no barrier, on 15 sites a nm². It may react sooner. The adsorbate's atoms vibrate harmonically on a rigid slab, with imaginary modes and those under 50 cm⁻¹ raised to that, which understates the entropy of what is loosely bound.", "°C": [200, 300, 400], "rev-vdW-DF2_zero_point_change_on_adsorbing_eV": 0.03, "free_energy_of_adsorption_at_10_Pa_eV": {"rev-vdW-DF2": [0.47, 0.77, 1.07], "r²SCAN+rVV10": [0.38, 0.68, 0.98], "optB88-vdW": [0.38, 0.69, 0.98]}, "log10_rate_constant_per_s": {"rev-vdW-DF2": [8.6, 10.4, 11.6], "r²SCAN+rVV10": [7.7, 9.6, 10.9], "optB88-vdW": [7.7, 9.6, 11.0], "range": [0.9, 0.8, 0.7]}, "unbound_at_this_structure_or_too_weakly_bound_for_a_rate_in": ["RPBE"]}, "in_rev-vdW-DF2": {"bonded": "N to 1 Si", "bonds_to_the_slab_Å": {"N5–Si(s)": [2.18]}, "own_bonds_Å": {"C1–N5": 1.5, "N5–C6": 1.5, "N5–Si10": 1.81, "Si10–Br11": 2.2, "Si10–Br12": 2.23, "Si10–Br13": 2.2}, "bader_charge_e": -0.03, "bader_charges_e": {"C1": 0.24, "N5": -1.46, "C6": 0.24, "Si10": 2.61, "Br11": -0.64, "Br12": -0.63, "Br13": -0.64}, "work_function_eV": {"clean": 4.63, "with_it": 3.87}, "largest_move_of_a_slab_atom_Å": 0.05, "wavenumbers_cm-1": "20 27 32 52 61 62 100 106 132 156 193 203 246 259 265 295 378 406 483 502 606 855 974 1072 1082 1138 1199 1378 1403 1419 1426 1439 1443 2928 2931 3000 3001 3032 3036", "poses_and_their_eV_above_it_on_the_structures_mesh": [["N to 1 Si", 0.0], ["N to 1 Si", 0.06], ["no bond to the slab", 0.12]], "structure_Å": "C1 0.00 0.00 2.49; H2 -1.04 0.24 2.24; H3 0.66 0.62 1.86; H4 0.20 0.21 3.55; N5 0.29 -1.44 2.18; C6 1.73 -1.71 2.50; H7 1.94 -1.49 3.56; H8 2.35 -1.06 1.86; H9 1.98 -2.76 2.28; Si10 -0.79 -2.52 3.14; Br11 -0.30 -4.63 2.73; Br12 -0.38 -2.15 5.30; Br13 -2.90 -2.03 2.77; Si(s) 0.23 -1.55 0.01"}, "run_times": ["a search for a fragment's poses with the learned potential PET-MAD (97 atoms): 896 s on 16 vCPUs (AMD EPYC).", "relaxations with a learned potential, and not DFT (97 atoms): 29 s on one shared H100.", "rev-vdW-DF2 relaxation of a slab, 6 runs (84 to 97 atoms): 26 to 1,007 s each on 16 vCPUs (AMD EPYC, Intel Xeon).", "rev-vdW-DF2 single point on a slab, with a search for lower electronic states, 3 runs (84 to 97 atoms): 15 to 367 s each on 16 vCPUs (AMD EPYC, Intel Xeon).", "r²SCAN+rVV10 single point on a slab, with a search for lower electronic states, 2 runs (84 to 97 atoms): 90 to 215 s each on 16 vCPUs (AMD EPYC, Intel Xeon).", "optB88-vdW single point on a slab, with a search for lower electronic states, 2 runs (84 to 97 atoms): 30 to 78 s each on 16 vCPUs (AMD EPYC, Intel Xeon).", "RPBE single point on a slab, with a search for lower electronic states, 2 runs (84 to 97 atoms): 39 to 105 s each on 16 vCPUs (Intel Xeon).", "rev-vdW-DF2 force constants of an adsorbate by finite differences in the DFT code, 3 runs (97 atoms): 310 to 606 s each on 16 vCPUs (AMD EPYC, Intel Xeon)."]}